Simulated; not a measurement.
{"formula": "NpN2", "space_group": "Fm-3m", "property": "band gap", "method": {"name": "HSE06, without phonons or spin–orbit coupling", "program": "dft"}, "notes": ["HSE06 exaggerates a metal's splitting of the spins, and can make a half-metal of one that really has no such gap, or no moments.", "The calculation keeps the crystal's symmetry, so it could miss a gap that needs orbitals or charges to order, or atoms to pair.", "The remaining notes are on the crystal's structure and ground state.", "A partly filled 5f shell has several states in r²SCAN, and a calculation can end in one that is up to 0.1 eV per atom above the lowest, with another gap and another ranking of the magnetic orders. In our tests, r²SCAN's volumes for metals with moments on uranium, plutonium or americium ran from 6% too small to 15% too large.", "The ground state's moments on neptunium are the spins alone, without the orbital moments that spin–orbit coupling brings. The real moments on neptunium, and their order, may be quite different, and in many such metals they vanish.", "DFT can miss strong correlation in the 5f bands of neptunium, so the real states at the Fermi level may be quite different.", "r²SCAN can give a metal moments that are too large, or that the real one lacks, and can choose the wrong order."], "caution": "Some of these results are doubtful; see the notes after them.", "values": {"band_gap_eV": 0.0, "gap_of_one_spin_eV": 2.51}, "structure": {"cell": {"a": 5.23}, "sites": [["Np", "4a", 0, 0, 0], ["N", "8c", 0.25, 0.25, 0.25]], "relaxed_in": "r²SCAN", "starting_structure": "a calculated one from the Materials Project"}, "ground_state": {"method": "r²SCAN", "program": "dft", "energy_above_hull_meV_per_atom": 154, "band_gap_eV": 0.0, "band_gap_with_spin_orbit_eV": 0.0, "magnetic_order": "ferromagnetic", "kind_of_order_is_decided_in_this_method": false}, "notes_on_the_results": {"notes": ["It is a half-metal in HSE06: the minority spin has a gap of 2.51 eV, with the Fermi level about 0.9 eV above the gap's lower edge.", "HSE06's state is the lower of two that were found with the d or f orbitals filled differently, by 14 meV per atom.", "In r²SCAN it is a half-metal too.", "The remaining notes are on the crystal's structure and ground state.", "Another structure of this formula, one from the Materials Project in space group Fm-3m, which starts out like the crystal and relaxes to a lower minimum, lies 5 meV per atom below the crystal.", "A distortion to a lower symmetry shifts atoms by up to 0.01 Å, which is averaged out in the structure that is given."], "on_the_method": {"known_error": "In our tests HSE06 and r²SCAN disagreed on which magnets are half-metals, as on Co₂MnSi and Co₂FeSi, and we have no test of one spin's gap against measurement."}}, "run_times": {"this_property": ["HSE06 single point with band energies, 4 runs (3 atoms, 432 k-points, bands at 8 k-points, spin-polarised): 80 s to 2.4 min each on 16 vCPUs (AMD EPYC), summing to 7.1 min.", "PBEsol+U single point, 5 runs (3 atoms, 4×4×4 k-mesh, spin-polarised): 2 to 6 s each on 4 vCPUs (AMD EPYC), summing to 19 s.", "PBEsol+U search for the lowest filling of the orbitals (3 atoms, 4×4×4 k-mesh, spin-polarised, light settings): 14 s on 4 vCPUs (AMD EPYC).", "Together these used 1.9 vCPU-hours."]}}